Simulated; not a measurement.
{"property": "capture of carriers at a defect's level", "host": "α-Al₂O₃", "formula": "Al2O3", "space_group": "R-3c", "defect": "Ge on a site of Al next to a vacancy of O", "symbol": "Ge_Al–v_O", "level": "(0/-1)", "series": ["Capture at the levels of Ge_Al–v_O in α-Al₂O₃", "Capture at the (0/-1) level of Ge_Al in α-Al₂O₃, alone and with a neighbouring defect", "Capture at the (0/-1) level of v_O in α-Al₂O₃, alone and with a neighbouring defect"], "method": "Every value is calculated by DFT, and not measured, in our plane-wave PAW DFT code. Each is under its method's name: the screened hybrid HSE06; DD-r²SCAN, which is r²SCAN with a share of 1/ε∞ = 0.322 of unscreened exact exchange; the middle-range hybrid HISS; or plain r²SCAN, whose gap is too narrow. The cell has 190 sites, on r²SCAN's lattice, with one mean-value k-point and smooth cutoffs centred on 510 eV (HSE06 and HISS) and 540 eV (DD-r²SCAN and r²SCAN). Each charge's start came from a search of many sites, shapes and spins in r²SCAN and HSE06, on an earlier build. HSE06 relaxed those starts. To find two states that a downhill path joins, one charge's structure is then given the other charge and relaxed. Each method relaxed both states at those spins, and followed each along the line through the minima, with closed shells kept unpolarised. Lower electronic states were searched for at both minima's structures, and not at the other points. The points take a looser SCF tolerance than the default, which moved a test's energy by under 0.2 meV. Where the carrier leaves its orbital on the defect, the difference of the two curves is extended as a straight line. Levels have Kumagai and Oba's correction (Phys. Rev. B 89, 195205), and count from that method's own band edges. The ions beyond the cell are added, as a second vibration that a point charge displaces, to the relaxation energies, Huang–Rhys factors, light, barriers and cross-sections. Cross-sections follow Alkauskas, Yan and Van de Walle (Phys. Rev. B 90, 075202), on each method's anharmonic curves. All take HSE06's electron–phonon coupling with the bands within 26 meV of the edge, uncorrected for the cell's charge, and a point charge's Sommerfeld factor at HSE06's harmonic mean mass. That analysis is by our own code. There is no spin–orbit coupling, dispersion term, vibrational entropy or narrowing of the gap by vibrations.", "lab_check": {"result": "This kind missed most of the marks that were set before it was compared with measurements. Only its levels passed. The figures are HSE06's, mostly for Si, Ge and GaN, and no gate oxide or silicon nitride was checked.", "levels": "Passed in HSE06 and DD-r²SCAN, and missed in the other two. 55 of 57 were found, and missed by 0.13 eV on average (10% of the gap), and by up to 0.67. DD-r²SCAN's missed by 0.13, HISS's by 0.18 and r²SCAN's by 0.28. Differences within a host missed by 0.14 eV, which is 90% of their mean size, though those over 0.2 eV had the right sign in 93% of pairs. The only three in oxides (Ga₂O₃ and ZnO) were all about 0.4 eV too shallow (34 to 71% of their depth). HSE06's gaps of GaN and AlN are 8% too narrow, and the other hybrids' 5 to 16% too wide. Oxides' gaps may be further off.", "relaxation_energies": "Missed. 20 were too large by 0.17 eV on average (53% of the measured mean), as an offset and not a factor, and the other hybrids' were larger still. In GaN about 0.07 eV of that comes from how the measured ones are defined. Changes within a host were good to 28%, and those over 0.1 eV had the right sign in 96% of pairs. Ten phonon energies were 37% too low, largely as they leave out the ions beyond the cell.", "light": "Missed. All 16 energies were too low, by 0.45 eV on average (17%; DD-r²SCAN's missed by 12% and HISS's by 11%) and by up to 1.3 in ZnO, though changes over 0.2 eV within a host all had the right sign. Ten widths in GaN were within 11% on average, but their order was unreliable.", "cross_sections": "Missed badly. 30 of 44 got a value. The 16 that release under three times their relaxation energy were off by a median factor of 10, and by up to 10⁵. The other 14 were off by a median factor of about 6,000, and by up to 10¹⁰ or more, nearly all too low, as were all 7 at attractive centres.", "barriers": "Missed. The cross-sections' own had a value for only 11, which missed by 0.02 eV on average, or as much as their size. Of the 16 classical barriers on the curves, 8 were under 0.1 eV, and the rest were 0.12 to 2.3 eV. So a high barrier or a small cross-section here doesn't show that the real capture is slow."}, "known_error": "A random sample, of 69 levels of 25 defects, was repeated in HSE06 in a cell about twice as large, at one k-point. In gaps over 2 eV the levels moved by 0.3% of the gap on average, the relaxation energies by 1.5% of their mean and the barriers by 5% of theirs. In narrower gaps those were 1.3%, 7% and 27%, the last mostly in a few cases. Cross-sections typically moved under twofold, but at worst by over 10⁵ (in Ge). By the later, fuller set of those repeats, about one in nine distances between the minima, and one in seven Huang–Rhys factors, moved by 10% or more. Searching 26 crossings in all coordinates changed their barriers by about 20% of their mean, and lowered 5 by over 0.1 eV. In a small cell, VASP's HSE06 repeated 172 sums of the two relaxation energies to 0.3% of their mean in the wider gaps, and to 0.5% in the narrower. In one more it ended in another electronic state, and was 55% higher. A barrier that rests on an extended curve is rough. Searching 61 defects again, with three times the random moves, found a lower state at 7 of their 183 stable charges (4%).", "definitions": "Q is the mass-weighted distance along the straight line from the higher charge's minimum (x = 0) to the lower's (x = 1). A charge's relaxation energy is its energy at the other's structure above its own minimum. Its phonon energy is from the cell's curvature along Q about that minimum, and its Huang–Rhys factor counts the phonons in its relaxation. A barrier on the curves is the least classical energy at which the two states meet, with the carrier at its band's edge. Tunnelling or a crossing off the line can make a real activation energy far lower, and a repulsive centre's field adds to it. Marcus's is (released − λ)²/4λ, for the mean relaxation energy λ, where the two are within twofold. A capture is inverted if it releases more than the final charge's relaxation energy. Light's energies are vertical ones, between the level and that band's edge. They're given where they lie in the gap and both charges keep the carrier on the defect, and don't show that it glows. A width is at half height, for a Gaussian. It takes one vibration along the line for all those in the cell, and so is narrower than they would give wherever soft and stiff ones both take part. A cross-section is for direct capture by many phonons alone, into one final structure, and is the coefficient over √(3kT/m), with the density-of-states mass. It leaves out capture through excited or hydrogen-like states, other vibrations, Auger capture and light, so a real one can be far larger. The carrier is taken to be in its band, though many oxides trap holes by themselves. A host's atom between the sites, with an empty site beside it, has sometimes just swung aside by about 1 Å, with its bonds whole. A small v is a vacancy.", "band_gap_eV": {"HSE06": 8.11, "DD-r²SCAN": 10.15, "HISS": 9.45, "r²SCAN": 7.15}, "level_above_valence_band_eV": {"HSE06": 5.99, "DD-r²SCAN": 7.27, "HISS": 6.77, "r²SCAN": 5.27}, "distance_between_the_minima_u½Å": {"HSE06": 1.66, "DD-r²SCAN": 1.89, "HISS": 1.82, "r²SCAN": 1.68}, "longest_move_of_an_atom_Å": {"HSE06": 0.17, "DD-r²SCAN": 0.25, "HISS": 0.21, "r²SCAN": 0.17}, "part_of_each_relaxation_energy_from_ions_beyond_the_cell_eV": 0.39, "states": [{"charge": 0, "net_spin_μB": 1, "structure_in_HSE06": "One Ge lies 0.44 Å from a 6-fold site of Al, with 5 O at 1.95 to 2.49 Å. A 4-fold site of O is empty, 1.47 Å from the Ge.", "relaxation_energy_eV": {"HSE06": 1.26, "DD-r²SCAN": 1.35, "HISS": 1.36, "r²SCAN": 1.25}, "phonon_energy_meV": {"HSE06": 51, "DD-r²SCAN": 48, "HISS": 49, "r²SCAN": 50}, "Huang_Rhys_factor": {"HSE06": 21.0, "DD-r²SCAN": 24.0, "HISS": 23.0, "r²SCAN": 21.0}}, {"charge": -1, "net_spin_μB": 0, "structure_in_HSE06": "One Ge lies 0.41 Å from a 6-fold site of Al, with 5 O at 2.09 to 2.51 Å. A 4-fold site of O is empty, 1.52 Å from the Ge.", "relaxation_energy_eV": {"HSE06": 1.28, "DD-r²SCAN": 1.4, "HISS": 1.39, "r²SCAN": 1.26}, "phonon_energy_meV": {"HSE06": 53, "DD-r²SCAN": 50, "HISS": 52, "r²SCAN": 52}, "Huang_Rhys_factor": {"HSE06": 20.0, "DD-r²SCAN": 24.0, "HISS": 23.0, "r²SCAN": 20.0}}], "electron_capture": {"reaction": "Ge_Al–v_O(0) + e⁻ → Ge_Al–v_O(-1)", "centre": "neutral", "energy_released_eV": {"HSE06": 2.12, "DD-r²SCAN": 2.87, "HISS": 2.68, "r²SCAN": 1.88}, "barrier_on_the_curves_eV": {"r²SCAN": 0.08}, "Marcus's_barrier_eV": {"HSE06": 0.14, "DD-r²SCAN": 0.41, "HISS": 0.31, "r²SCAN": 0.08}, "emitted_light_eV": {"HSE06": 0.84, "DD-r²SCAN": 1.48, "HISS": 1.29, "r²SCAN": 0.62}, "its_width_at_0_K_eV": {"DD-r²SCAN": 0.69, "HISS": 0.7}, "absorbed_light_that_frees_the_carrier_eV": {"HSE06": 3.39, "DD-r²SCAN": 4.22, "HISS": 4.04, "r²SCAN": 3.12}, "doubts_on_the_cross_section": "With the coupling at Ge_Al–v_O(0) instead, HSE06 gives 3.6e-17 cm².", "direct_multiphonon_cross_section_at_300_K_cm²": {"HSE06": 4.3e-16, "DD-r²SCAN": 2.1e-18, "HISS": 1.7e-17, "r²SCAN": 1.5e-15}, "its_range_among_the_hybrids_in_decades": 2.3, "in_HSE06": {"coupling_eV_per_u½Å": 0.049, "coupling_taken_at": "Ge_Al–v_O(-1)", "Sommerfeld_factor_at_300_K": 1.0, "coefficient_at_300_K_cm³_per_s": 8.1e-09, "cross_section_cm²": {"150 K": 4.4e-16, "450 K": 5.3e-16}, "its_activation_energy_near_300_K_eV": 0.01}}, "hole_capture": {"reaction": "Ge_Al–v_O(-1) + h⁺ → Ge_Al–v_O(0)", "centre": "attractive", "energy_released_eV": {"HSE06": 5.99, "DD-r²SCAN": 7.27, "HISS": 6.77, "r²SCAN": 5.27}, "barrier_on_the_curves_eV": {"HSE06": "over 2.5", "DD-r²SCAN": "over 2.5", "HISS": "over 2.5", "r²SCAN": "over 2.5"}, "Marcus's_barrier_eV": {"HSE06": "over 2.5", "DD-r²SCAN": "over 2.5", "HISS": "over 2.5", "r²SCAN": "over 2.5"}, "emitted_light_eV": {"HSE06": 4.73, "DD-r²SCAN": 5.93, "HISS": 5.41, "r²SCAN": 4.03}, "its_width_at_0_K_eV": {"HSE06": 0.69, "DD-r²SCAN": 0.69, "HISS": 0.7, "r²SCAN": 0.68}, "absorbed_light_that_frees_the_carrier_eV": {"HSE06": 7.27, "DD-r²SCAN": 8.67, "HISS": 8.16, "r²SCAN": 6.53}, "doubts_on_the_cross_section": "In HSE06 the capture releases over three times its relaxation energy, where one vibration gives far too little, and other routes usually take over. An attractive centre often captures much faster through its hydrogen-like states.", "direct_multiphonon_cross_section_at_300_K_cm²": {"HSE06": "under 1e-24", "DD-r²SCAN": "under 1e-24", "HISS": "under 1e-24", "r²SCAN": "under 1e-24"}, "in_HSE06": {"coupling_eV_per_u½Å": 0.045, "coupling_taken_at": "Ge_Al–v_O(0)", "Sommerfeld_factor_at_300_K": 15.0}}, "agreement_between_methods": {"the_level_lies": {"in the gap's upper half": "HSE06, DD-r²SCAN, HISS and r²SCAN"}, "the_lower_barrier_on_the_curves_is": {"the electron's": "HSE06, DD-r²SCAN, HISS and r²SCAN"}, "the_electron's_capture_is": {"inverted": "HSE06, DD-r²SCAN, HISS and r²SCAN"}, "the_hole's_capture_is": {"inverted": "HSE06, DD-r²SCAN, HISS and r²SCAN"}, "range_of_λ_among_the_hybrids_as_percent_of_its_mean": 8}, "atoms_in_HSE06": {"orbital_that_takes_the_carrier": "By Löwdin's projections at x = 0.5 and one k-point, which can make like atoms differ, it has 35% on Ge1 (mostly s), 15% on Al1 (mostly p), 9% on Al2 (mostly p) and 6% on O2 (mostly p), and 1% on the half of the atoms that is furthest from the defect.", "bonds_and_near_distances_that_change_most_Å_from_0_to_-1": ["Al1–Al3 3.689 → 3.496", "O1–Ge1 1.947 → 2.091", "Al1–Al2 2.846 → 2.703", "Al3–Al2 2.788 → 2.676", "O2–Ge1 2.042 → 2.151", "Al1–O5 1.910 → 2.007", "O1–Al5 1.919 → 1.853", "Al4–O1 1.969 → 1.902", "O3–Ge1 2.201 → 2.257"], "shortest_distances_between_a_vacancy's_neighbours_Å": ["Al–Al 2.79 → 2.68 (2.65 in the perfect crystal)", "Al–Ge 2.76 → 2.75 (2.79 in the perfect crystal)", "Al–Al 2.85 → 2.70 (2.79 in the perfect crystal)", "Al–Ge 2.90 → 2.86 (3.22 in the perfect crystal)", "Al–Ge 3.18 → 3.14 (3.50 in the perfect crystal)", "Al–Al 3.69 → 3.50 (3.50 in the perfect crystal)"], "columns": "atom | place at x = 0, in Å from the defect's middle | move to x = 1, in Å | moments at x = 0 and 1, in μB", "nearest_atoms": ["Ge1 | 0.28 -0.63 -0.25 | 0.05 -0.03 0.01 | 0.26 0.00", "Al1 | -1.99 0.53 1.15 | 0.09 0.04 -0.07 | 0.16 0.00", "O1 | -0.54 -2.31 0.29 | -0.09 -0.13 0.01 | 0.04 0.00", "Al2 | 0.44 1.94 1.61 | -0.04 -0.03 -0.05 | 0.10 0.00", "O2 | 2.22 -0.98 0.30 | 0.17 0.01 0.00 | 0.07 0.00", "Al3 | 0.50 1.96 -1.17 | -0.05 -0.01 0.06 | 0.03 0.00", "O3 | -1.08 -0.87 -1.97 | -0.01 0.00 -0.02 | 0.03 0.00", "O4 | 1.19 0.53 -2.04 | -0.02 0.00 0.02 | 0.04 0.00", "Al4 | -1.94 -2.24 -1.09 | 0.01 0.00 0.01 | 0.00 0.00", "Al5 | -1.95 -2.25 1.59 | -0.01 -0.01 -0.01 | 0.00 0.00", "O5 | -3.40 0.53 2.43 | 0.01 0.00 -0.01 | 0.00 0.00"]}, "curves_in_HSE06": {"columns": "x | Q in u½Å | the cell's energy in eV above its own minimum, of Ge_Al–v_O(0) | of Ge_Al–v_O(-1). Brackets mark a point that the curve leaves out, as one charge's electrons are changing their state there or before it, and a dash one that wasn't obtained.", "points": ["-1.70 | -2.81 | 2.619 | (5.387)", "-1.26 | -2.09 | 1.412 | (4.013)", "-0.83 | -1.38 | 0.604 | 2.783", "-0.40 | -0.67 | 0.140 | 1.694", "0.00 | 0.00 | 0.000 | 0.884", "0.25 | 0.41 | 0.054 | 0.503", "0.50 | 0.83 | 0.217 | 0.226", "0.75 | 1.24 | 0.489 | 0.057", "1.00 | 1.66 | 0.870 | 0.000", "1.39 | 2.31 | 1.692 | 0.142", "1.81 | 3.00 | 2.845 | 0.602", "2.23 | 3.70 | 4.317 | 1.400", "2.68 | 4.44 | 6.180 | 2.599"]}, "host_crystal": {"primitive_cell_Å": ["-4.7596 0.0000 0.0000", "2.3798 -4.1219 0.0000", "-2.3798 1.3740 4.3321"], "supercell_matrix": [[-2, -3, -1], [0, 2, -1], [3, 0, -1]], "nearest_image_Å": 12.7, "means_over_directions_in_r²SCAN": {"optical_permittivity": 3.1, "static_permittivity": 10.1, "mean_longitudinal_optical_phonon_meV": 108}, "masses_of_one_band_and_valley_in_HSE06": {"electron": {"density_of_states": 0.38, "harmonic_mean": 0.38}, "hole": {"density_of_states": 2.1, "harmonic_mean": 0.9}}}, "run_times": ["HSE06 relaxation and search for lower electronic states in our DFT code, 3 runs (189 atoms): 21 to 36 s each on one H100.", "HSE06 in our DFT code: both charges' relaxations, the points of both curves, and the searches for lower electronic states (189 atoms): 210 s on one H100.", "HSE06 relaxation of the perfect supercell, and band edges in the primitive cell, in our DFT code (190 atoms): 22 s on one H200.", "HSE06 electron–phonon couplings with the band edges in our DFT code (189 atoms): 98 s on one H100.", "DD-r²SCAN in our DFT code: both charges' relaxations, the points of both curves, and the searches for lower electronic states (189 atoms): 204 s on one H100.", "DD-r²SCAN relaxation of the perfect supercell, and band edges in the primitive cell, in our DFT code (190 atoms): 14 s on one H200.", "HISS in our DFT code: both charges' relaxations, the points of both curves, and the searches for lower electronic states (189 atoms): 210 s on one H100.", "HISS relaxation of the perfect supercell, and band edges in the primitive cell, in our DFT code (190 atoms): 28 s on one H200.", "r²SCAN in our DFT code: both charges' relaxations, the points of both curves, and the searches for lower electronic states (189 atoms): 804 s on 32 vCPUs (AMD EPYC 9755).", "r²SCAN relaxation of the perfect supercell, and band edges in the primitive cell, in our DFT code (190 atoms): 12 s on 32 vCPUs (AMD EPYC)."]}